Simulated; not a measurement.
{"formula": "HoPtSi", "space_group": "Pnma", "property": "plasma frequency and Fermi velocity", "method": {"name": "r²SCAN", "program": "Our DFT code and BoltzTraP2 26.3.1", "known_error": "In our tests on 28 metals, its plasma frequencies missed the measured ones by 13% in the median and were mostly too high, most of all in the magnets Fe and FeSn, at 1.7 and 2.6 times the measured."}, "notes": ["BoltzTraP2 interpolated the bands from 2850 irreducible k-points. The sums over the Fermi surface are at 300 K, without spin–orbit coupling. The plasma frequency is Drude's, unscreened. All electrons are taken to have one mean free path λ, which isn't calculated. Correlations that make electrons heavier are left out.", "The remaining notes are on the crystal's structure and ground state.", "A real form can lie above another if it is made at high pressure or temperature. DFT can also misrank two forms, as r²SCAN puts rutile above anatase, and hcp Co above bcc.", "Ho is calculated as trivalent, with its 4f electrons held in the core, so their moment and levels are left out. Its PAW file is pslibrary's, regenerated with an added f projector that was set by agreement with VASP.", "The ground state's values with spin–orbit coupling are our DFT code's without it, plus the changes that VASP finds in r²SCAN, since our DFT code can't add it with our PAW files that hold 4f electrons in the core."], "structure": {"cell": {"a": 6.96, "b": 4.258, "c": 7.412}, "sites": [["Ho", "4c", 0.0038, 0.25, 0.2013], ["Pt", "4c", 0.2998, 0.25, 0.915], ["Si", "4c", 0.1868, 0.25, 0.5882]], "relaxed_in": "r²SCAN", "starting_structure": "a calculated one from the Materials Project"}, "values": {"plasma_frequency_eV": 4.18, "rms_fermi_velocity_1e5_m_per_s": 5.55, "resistivity_times_mean_free_path_1e-16_ohm_m2": 16.5, "lowest_plasma_frequency_eV": 3.46, "highest_plasma_frequency_eV": 5.13, "resistivity_times_mean_free_path_along_best_axis_1e-16_ohm_m2": 10.5, "resistivity_times_mean_free_path_along_worst_axis_1e-16_ohm_m2": 23.9}, "ground_state": {"method": "r²SCAN", "program": "our DFT code", "energy_above_hull_meV_per_atom": 8, "magnetic_order_without_4f_moments": "none"}, "notes_on_the_results": {"notes": ["The plasma frequency is 5.13 eV along b, 3.74 along c and 3.46 along a, with a root mean square of 4.18. On their own k-mesh, these sums have 0.40 states per eV and atom at the Fermi level.", "The resistivity times λ is 10.5 × 10⁻¹⁶ Ω m² along b, 22.4 along c and 23.9 along a, with a harmonic mean of 16.5.", "The remaining notes are on the crystal's structure and ground state.", "The crystal lies 8 meV per atom above another structure of this formula, one from Alexandria in space group Imm2."]}, "run_times": {"this_property": ["Our DFT code, r²SCAN single point with band energies, 11 runs (12 atoms, 224 k-points): from 12 s (bands at 69 k-points) to 37 s (bands at 950 k-points) on 16 vCPUs (AMD EPYC), summing to 4.0 min.", "BoltzTraP2, band interpolation and Boltzmann transport, 5 runs (12 atoms, 6 bands): from 5 s (69 irreducible k-points) to 55 s (2,850 irreducible k-points) on 4 vCPUs (AMD EPYC), summing to 81 s.", "Together these used 70 vCPU-minutes."]}}